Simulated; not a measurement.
{"material": "amorphous SiO₂/largely crystalline HfO₂ with an oxide layer of 50% La and 50% Mg", "family": "dipole layers between amorphous silica and largely crystalline hafnia", "design": {"dopant": "La", "codopant": "Mg", "share": 50}, "added_cations_1e14_per_cm2": {"La": 3.63, "Mg": 3.63}, "method": "Learned potentials made this structure. NEP89 quenched the two films, and PET-MAD relaxed them, and then, with every mass set to 25 u, melted the middle of the stack at 5000 K, held it at 3200 K for 4.5 ps, cooled it to 1400 K in 9 ps and then to 100 K, and relaxed it. r²SCAN at 500 eV (PAW, Γ point, dipole correction) then relaxed it for up to 12 steps, towards 0.12 eV/Å. Atoms tagged 0 stayed where the potentials put them, and those tagged 2 moved as one body. The undoped stacks' and crystalline oxides' values were calculated beforehand in the DFT code, with the same PAW files. A threshold shift is the vacuum step of a blank, which is the same stack with a layer of HfO₂, less this stack's.", "check_against_measurements": "This method missed its check: for six elements, differences between mean shifts were 0.32 V off, where 0.25 was allowed and predicting no change gives 0.44. That supports a large change's direction, and not its size. The other quantities are unchecked.", "limits": "There is no silicon channel, gate metal or fixed charge, and the layer was put at the interface by hand. The potentials have no explicit long-range electrostatics. PET-MAD's energies favour large dipoles more than r²SCAN's do, so it probably exaggerates differences between layers. The slab's free faces can set its gap. The melt's height is fixed by an assumed volume for each oxide, which the added thickness mostly repeats.", "note": "This is one small glass. Its step scatters from glass to glass by 0.6 to 1.2 V, depending on the layer, so only the mean of many is a prediction. A state's shares are as the DFT code divides it among the atoms, and another division would give other shares.", "zero_of_the_shifts": "The blank only adds HfO₂ to HfO₂, which should shift nothing, yet its vacuum step lies 0.26 ± 0.05 V from that of the stack with no layer, for an unknown cause. So the zero of these shifts is unsure by about that much, and those from the blank were mostly more negative than the measured ones.", "threshold_shift_of_all_cells_V": {"mean": -0.512, "standard_error": 0.077, "cells": 128, "mean_from_the_stack_with_no_layer": -0.247}, "r2SCAN": {"vacuum_step_hafnia_less_silica_eV": -0.114, "slab_gap_eV": 3.895, "highest_filled_state_shares": {"O": 0.96, "Si": 0.0, "Hf": 0.04, "Mg": 0.0, "La": 0.0}, "lowest_empty_state_shares": {"O": 0.5, "Si": 0.06, "Hf": 0.15, "Mg": 0.06, "La": 0.23}, "threshold_shift_V": -1.309, "largest_force_left_eV_per_angstrom": 0.119, "dopants": {"La": {"effective_coordination_number": 5.32, "oxygen_bond_angstrom": 2.443, "share_of_its_oxygens_on_Si": 0.43, "share_of_its_oxygens_on_Hf": 0.78}, "Mg": {"effective_coordination_number": 4.19, "oxygen_bond_angstrom": 2.039, "share_of_its_oxygens_on_Si": 0.61, "share_of_its_oxygens_on_Hf": 0.61}}, "Si_O_Si_bridges": 41, "oxygens_on_one_Si": 14, "O_O_bonds": 0}, "structure_from_the_learned_potentials": {"cell_angstrom": [10.5, 10.5, 29.0], "elements": "O O Si O O O O O O Si Si O Si Si Si O O O Si O O O Si O O O Si Si O O Si O O O Si O Si O O Si O O O O O Si O Si O Si Si O O Si Si Si O O O O O Si O O O O Si Si O O O O Hf Hf O Hf O O Hf O Hf O O Hf Hf O Hf O Hf O O O O O O Hf O O O O O Hf O Hf O O Hf Hf O O Hf O O O O O O O O O Hf O O O O Hf O O Hf Hf Hf O O Hf O Hf Hf O O O O O Hf O O O O Mg O O O La O Mg La O O Mg O Mg La La", "tags": "100001000111110101000100000111101001000111011101100111001001000100101010111212121111222121222211111122111121212122212122121122121111222222221122111111111111111111", "positions_angstrom": [[8.232, 9.365, 18.507], [2.27, 1.735, 8.505], [4.449, 5.534, 6.307], [8.019, 7.15, 5.315], [8.524, 3.012, 6.539], [10.241, 4.956, 10.661], [5.318, 6.712, 5.566], [0.569, 9.319, 8.755], [6.514, 10.289, 7.805], [2.692, 0.703, 9.687], [7.65, 7.164, 13.012], [6.042, 8.726, 10.013], [0.329, 1.342, 11.541], [1.715, 0.561, 14.589], [6.81, 8.898, 8.622], [7.901, 3.859, 10.876], [5.598, 1.404, 5.942], [8.382, 9.135, 9.337], [6.651, 0.181, 6.207], [6.735, 7.722, 7.512], [9.37, 0.597, 7.958], [3.334, 8.86, 11.867], [8.494, 4.187, 7.652], [1.124, 5.967, 8.43], [9.398, 8.479, 7.006], [2.342, 7.92, 7.284], [1.857, 1.486, 6.917], [9.372, 3.658, 10.274], [7.514, 0.471, 12.958], [8.151, 6.435, 14.393], [6.141, 0.626, 13.829], [7.057, 4.287, 8.352], [6.13, 4.112, 12.788], [2.818, 5.676, 6.213], [5.484, 4.293, 8.697], [1.564, 4.738, 13.536], [4.62, 2.615, 6.44], [8.17, 0.663, 5.77], [8.886, 5.684, 7.236], [3.569, 10.414, 12.184], [8.796, 8.179, 12.44], [4.987, 10.391, 12.957], [1.88, 10.378, 6.685], [3.637, 3.34, 12.723], [9.71, 2.155, 10.73], [1.111, 5.703, 10.111], [4.791, 5.529, 7.902], [2.165, 3.896, 12.3], [1.061, 2.602, 12.35], [1.972, 9.331, 7.918], [1.638, 6.504, 6.964], [6.28, 7.953, 13.395], [3.774, 0.916, 10.883], [4.942, 3.54, 13.71], [9.27, 1.555, 6.635], [6.573, 7.714, 5.893], [1.186, 7.102, 10.851], [0.367, 1.914, 6.358], [4.869, 4.063, 5.707], [7.142, 6.223, 11.734], [4.868, 2.918, 8.041], [9.285, 6.987, 6.353], [3.149, 9.836, 8.91], [5.45, 4.588, 10.294], [9.59, 3.572, 8.68], [6.321, 9.27, 5.42], [6.653, 4.71, 11.407], [9.541, 9.507, 8.262], [1.333, 0.562, 10.557], [3.066, 2.214, 6.12], [2.207, 4.618, 10.814], [0.346, 6.641, 5.962], [5.008, 1.517, 19.242], [8.092, 0.885, 18.708], [10.089, 0.882, 19.996], [3.135, 0.777, 22.148], [0.094, 8.656, 19.259], [8.385, 9.869, 21.669], [4.772, 7.275, 19.269], [6.634, 7.464, 23.683], [9.633, 6.584, 15.814], [6.68, 10.368, 15.172], [1.395, 2.123, 18.623], [8.868, 0.179, 14.711], [10.135, 6.025, 22.159], [3.131, 4.651, 23.633], [8.388, 3.36, 23.256], [8.898, 2.858, 18.408], [4.886, 8.612, 23.253], [9.013, 0.802, 16.709], [1.386, 7.141, 21.867], [4.884, 1.896, 21.863], [4.885, 7.143, 21.865], [3.133, 9.901, 23.616], [3.727, 7.976, 15.792], [8.551, 7.591, 19.392], [3.079, 3.769, 16.843], [6.942, 4.04, 16.398], [1.38, 2.072, 15.13], [8.563, 6.833, 17.573], [10.133, 7.463, 23.682], [3.135, 6.024, 22.159], [1.023, 6.562, 17.332], [1.363, 10.491, 19.497], [2.797, 8.567, 18.936], [0.391, 10.155, 14.693], [6.634, 6.027, 22.156], [3.387, 9.395, 17.117], [10.139, 2.211, 23.676], [6.667, 0.811, 20.119], [8.385, 8.615, 23.254], [8.918, 8.724, 15.696], [8.39, 4.619, 21.676], [1.389, 1.895, 21.857], [1.38, 9.867, 21.669], [6.669, 6.929, 19.906], [6.637, 9.907, 23.625], [3.104, 6.236, 19.962], [4.89, 9.868, 21.67], [10.14, 4.653, 23.634], [1.347, 7.051, 19.209], [3.135, 2.207, 23.683], [10.137, 6.103, 19.969], [9.086, 2.201, 14.576], [4.881, 4.617, 21.677], [4.884, 3.36, 23.258], [9.884, 4.492, 15.842], [6.636, 4.654, 23.627], [5.117, 4.205, 17.132], [8.566, 3.022, 16.414], [2.397, 1.941, 16.959], [6.53, 1.534, 17.759], [8.384, 7.144, 21.865], [10.137, 0.776, 22.15], [6.635, 2.214, 23.679], [1.385, 8.611, 23.254], [6.635, 0.778, 22.151], [3.138, 7.461, 23.685], [10.134, 9.905, 23.624], [8.386, 1.895, 21.863], [4.915, 3.403, 18.921], [1.377, 10.236, 17.49], [1.388, 3.36, 23.255], [1.385, 4.616, 21.674], [2.279, 0.376, 13.07], [3.167, 0.736, 20.074], [10.037, 0.135, 12.272], [0.19, 3.417, 14.275], [0.659, 7.107, 14.639], [4.939, 6.091, 17.658], [2.962, 0.22, 15.53], [6.483, 8.119, 15.986], [5.511, 2.08, 14.203], [8.325, 9.848, 11.509], [2.562, 5.955, 15.542], [3.96, 0.871, 17.628], [4.617, 4.517, 14.947], [9.952, 9.505, 17.256], [5.194, 8.782, 17.958], [5.237, 8.311, 11.721], [0.82, 8.361, 12.637], [0.005, 3.405, 19.843]]}, "structure_after_r2SCAN": {"cell_angstrom": [10.5, 10.5, 29.0], "elements": "O O Si O O O O O O Si Si O Si Si Si O O O Si O O O Si O O O Si Si O O Si O O O Si O Si O O Si O O O O O Si O Si O Si Si O O Si Si Si O O O O O Si O O O O Si Si O O O O Hf Hf O Hf O O Hf O Hf O O Hf Hf O Hf O Hf O O O O O O Hf O O O O O Hf O Hf O O Hf Hf O O Hf O O O O O O O O O Hf O O O O Hf O O Hf Hf Hf O O Hf O Hf Hf O O O O O Hf O O O O Mg O O O La O Mg La O O Mg O Mg La La", "tags": "100001000111110101000100000111101001000111011101100111001001000100101010111212121111222121222211111122111121212122212122121122121111222222221122111111111111111111", "positions_angstrom": [[8.576, 9.492, 18.138], [2.27, 1.735, 8.505], [4.449, 5.534, 6.307], [8.019, 7.15, 5.315], [8.524, 3.012, 6.539], [10.328, 4.934, 10.663], [5.318, 6.712, 5.566], [0.569, 9.319, 8.755], [6.514, 10.289, 7.805], [2.713, 0.706, 9.674], [7.857, 7.23, 12.774], [6.021, 8.736, 9.98], [0.438, 1.403, 11.542], [1.932, 0.698, 14.484], [6.81, 8.898, 8.622], [7.953, 3.824, 10.84], [5.598, 1.404, 5.942], [8.376, 9.154, 9.322], [6.651, 0.181, 6.207], [6.735, 7.722, 7.512], [9.37, 0.597, 7.958], [3.428, 8.92, 11.838], [8.494, 4.187, 7.652], [1.124, 5.967, 8.43], [9.398, 8.479, 7.006], [2.342, 7.92, 7.284], [1.857, 1.486, 6.917], [9.435, 3.654, 10.275], [7.603, 0.626, 12.69], [8.475, 6.458, 14.065], [6.304, 0.738, 13.649], [7.057, 4.287, 8.352], [6.262, 4.338, 12.734], [2.818, 5.676, 6.213], [5.484, 4.293, 8.697], [1.763, 4.806, 13.427], [4.62, 2.615, 6.44], [8.17, 0.663, 5.77], [8.886, 5.684, 7.236], [3.683, 10.479, 12.122], [8.933, 8.305, 12.185], [5.113, 10.451, 12.861], [1.88, 10.378, 6.685], [3.805, 3.379, 12.572], [9.797, 2.145, 10.696], [1.18, 5.702, 10.093], [4.791, 5.529, 7.902], [2.324, 3.942, 12.2], [1.201, 2.683, 12.232], [1.972, 9.331, 7.918], [1.638, 6.504, 6.964], [6.488, 7.965, 13.254], [3.84, 0.963, 10.801], [5.09, 3.634, 13.565], [9.27, 1.555, 6.635], [6.573, 7.714, 5.893], [1.291, 7.108, 10.798], [0.367, 1.914, 6.358], [4.869, 4.063, 5.707], [7.351, 6.296, 11.486], [4.868, 2.918, 8.041], [9.285, 6.987, 6.353], [3.149, 9.836, 8.91], [5.496, 4.616, 10.278], [9.59, 3.572, 8.68], [6.321, 9.27, 5.42], [6.769, 4.796, 11.308], [9.541, 9.507, 8.262], [1.355, 0.525, 10.544], [3.066, 2.214, 6.12], [2.325, 4.638, 10.704], [0.346, 6.641, 5.962], [5.442, 1.768, 18.849], [8.6, 0.992, 18.418], [10.457, 1.07, 19.602], [3.549, 1.009, 21.741], [0.49, 8.899, 18.845], [8.799, 10.101, 21.262], [5.143, 7.65, 19.029], [7.047, 7.696, 23.275], [9.868, 6.6, 15.538], [6.935, 10.518, 14.964], [1.809, 2.303, 18.334], [9.075, 0.311, 14.447], [10.548, 6.257, 21.752], [3.545, 4.883, 23.226], [8.802, 3.592, 22.848], [9.309, 3.036, 18.079], [5.3, 8.844, 22.846], [9.373, 0.882, 16.439], [1.8, 7.373, 21.46], [5.297, 2.127, 21.455], [5.299, 7.375, 21.457], [3.546, 10.133, 23.209], [4.031, 8.245, 15.531], [8.939, 7.779, 19.047], [3.275, 4.143, 16.726], [7.141, 4.413, 16.138], [1.563, 2.217, 14.968], [8.825, 6.956, 17.259], [10.547, 7.695, 23.275], [3.549, 6.256, 21.752], [1.343, 6.732, 17.045], [1.776, 10.729, 19.131], [3.188, 8.846, 18.613], [0.663, 10.236, 14.689], [7.048, 6.259, 21.749], [3.822, 9.708, 16.803], [10.552, 2.442, 23.269], [7.066, 0.992, 19.698], [8.799, 8.847, 22.847], [9.144, 8.831, 15.349], [8.804, 4.851, 21.269], [1.803, 2.127, 21.45], [1.794, 10.098, 21.262], [7.055, 7.186, 19.561], [7.051, 10.139, 23.218], [3.516, 6.506, 19.596], [5.304, 10.1, 21.263], [10.553, 4.885, 23.226], [1.746, 7.315, 18.87], [3.549, 2.439, 23.275], [10.542, 6.341, 19.59], [9.173, 2.348, 14.367], [5.294, 4.849, 21.27], [5.298, 3.592, 22.85], [10.049, 4.599, 15.67], [7.049, 4.886, 23.22], [5.358, 4.581, 16.917], [8.556, 3.092, 16.22], [2.778, 2.257, 16.663], [7.1, 1.888, 17.357], [8.797, 7.376, 21.458], [10.551, 1.008, 21.742], [7.049, 2.445, 23.271], [1.799, 8.842, 22.846], [7.049, 1.01, 21.743], [3.551, 7.693, 23.278], [10.548, 10.137, 23.217], [8.8, 2.126, 21.455], [5.342, 3.662, 18.633], [1.834, 10.493, 17.141], [1.801, 3.591, 22.848], [1.799, 4.847, 21.267], [2.356, 0.48, 12.919], [3.622, 0.959, 19.659], [10.127, 0.266, 12.367], [0.316, 3.547, 14.172], [0.902, 7.223, 14.4], [5.309, 6.483, 17.381], [3.338, 0.495, 15.208], [6.867, 8.233, 15.871], [5.692, 2.193, 14.028], [8.401, 9.977, 11.362], [2.846, 6.217, 15.286], [4.432, 1.255, 17.194], [4.736, 4.612, 14.781], [10.448, 9.667, 16.746], [5.594, 9.15, 17.708], [5.325, 8.371, 11.723], [0.922, 8.49, 12.502], [0.39, 3.705, 19.409]]}, "run_times": ["melt and quench of 2 cells with the learned potential PET-MAD, 64 runs (162 atoms): 2,331 to 4,431 s each on 4 vCPUs (AMD EPYC, Intel Xeon).", "r²SCAN relaxation, 128 runs (162 atoms): 132 to 919 s each on 16 vCPUs (AMD EPYC, Intel Xeon).", "HSE06 single point, 4 runs (162 atoms): 407 to 680 s each on 16 vCPUs (AMD EPYC, Intel Xeon)."]}